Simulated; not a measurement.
{"formula": "TiPd8Zn2", "space_group": "C2/m", "property": "orbital make-up of the electronic states", "method": {"name": "r²SCAN, with Löwdin's projections of the states", "program": "our DFT code", "known_error": "In our tests on 61 crystals, our DFT code and VASP agreed within 0.05 eV on a centre and 1 point on a share nine times in ten, but another choice of orbitals often changes a share by 10 to 60% of itself, and typically moves a centre by 0.1 eV, or by 0.3 for an early metal's d and 0.7 for a metal's p."}, "notes": ["Our DFT code projects the states on free atoms' orbitals, made orthogonal by Löwdin's method, and our own script averages over energy, so counts and shares are approximate.", "A shell's centre is the mean energy of the middle 80% of its filled states, over all its element's atoms, and its marks are the means around their 10% and 90% points. Its count includes its share of the bonds, so a formally empty shell has one too.", "In our tests against measurement (in arXiv:1505.05245 and arXiv:2007.11150), r²SCAN put the d states of Zn and Cd 1.6 to 3.2 eV too high.", "Energies are from the Fermi level, and states are counted down to −12 eV, or −17 for Ti 3d and Zn 3d. A shell may have gaps between its marks, so its centre is a mean and needn't be a level. Weight in a distant band can pull a mark far out, and the centre too.", "Densities of states are of both spins, and are converged to about 5%, except beside narrow peaks and in dips. Those at the Fermi level are averaged over about 0.1 eV, so beside a steep edge they take in its tail.", "The rest of the states lies in shells that aren't named, such as most elements' outer s, or in no orbital, as between the atoms. Most metals' empty p shells aren't projected on, so their neighbours' counts and shares take in part of that weight."], "values": {"filled_shells": {"Ti 3d": {"electrons_per_atom": 2.6, "centre_eV": -2.69, "lower_mark_eV": -4.8, "upper_mark_eV": -0.4}, "Pd 4d": {"electrons_per_atom": 9.4, "centre_eV": -2.95, "lower_mark_eV": -4.9, "upper_mark_eV": -1.1}, "Zn 3d": {"electrons_per_atom": 10.0, "centre_eV": -7.25, "lower_mark_eV": -7.4, "upper_mark_eV": -6.6}}, "states_at_the_fermi_level_per_eV_per_atom": 0.56, "mean_states_per_eV_per_atom_in_ranges_from_the_fermi_level": {"−1.5 to 0 eV": 0.96, "−0.3 to 0 eV": 0.43, "0 to 0.3 eV": 0.58, "0 to 1.5 eV": 0.58}, "shares_at_the_fermi_level_percent": {"Pd 4d": 44, "Ti 3d": 23, "the rest": 33}, "states_at_the_fermi_level_per_eV_per_atom_of_its_element": {"Ti 3d": 1.39, "Pd 4d": 0.34, "Zn 3d": 0.011}}, "structure": {"cell": {"a": 13.756, "b": 3.989, "c": 6.132, "beta": 107.12}, "sites": [["Ti", "2a", 0, 0, 0], ["Pd", "4i", 0.0978, 0, 0.4569], ["Pd", "4i", 0.1793, 0, 0.9225], ["Pd", "4i", 0.3589, 0, 0.8076], ["Pd", "4i", 0.4571, 0, 0.2693], ["Zn", "4i", 0.2776, 0, 0.3543]], "relaxed_in": "r²SCAN", "starting_structure": "a calculated one from the Alexandria database"}, "ground_state": {"method": "r²SCAN", "program": "our DFT code", "energy_above_hull_meV_per_atom": 52, "magnetic_order": "none"}, "notes_on_the_results": {"notes": ["Within 1.5 eV of the Fermi level the density of states, per eV and atom and averaged over about 0.1 eV, is highest (1.68) at the lower end of that range. Within 1.5 eV of the Fermi level it is lowest (0.38) at −0.15 eV."]}, "run_times": {"this_property": ["Our DFT code, r²SCAN single point with density of states (11 atoms, 486 k-points, 3,179-point k-mesh for the density of states): 81 s on 16 vCPUs (AMD EPYC)."]}}